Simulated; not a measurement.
{"formula": "LaSiBO5", "space_group": "P3_1", "property": "large polarons", "method": {"name": "r²SCAN, by Fröhlich's model and Feynman's solution of it, from the band masses, the Born charges and the vibrations at Γ", "program": "dft", "known_error": "In our tests on six simple semiconductors and halides, the electrons' coupling lay within 20% of the value that follows from measurements in five (listed by Devreese, arXiv:cond-mat/0004497) and was half of it in CuCl (whose measured phonon we took from memory), and holes, edges of d or f bands and compounds of Pb, Bi or Po weren't tested."}, "notes": ["Masses are in electron masses, at the polar phonons' energy from each band edge, and α is the Fröhlich coupling. The model leaves out short-range forces, which can trap a carrier whatever its α.", "Here k is in the reciprocal vectors of the cell that is given.", "The remaining notes are on the crystal's structure and ground state.", "The gap in r²SCAN is typically 20 to 30% too narrow, by our tests."], "caution": "Some of these results are doubtful; see the notes after them.", "structure": {"cell": {"a": 6.89, "c": 6.738}, "sites": [["La", "3a", -0.0008, 0.4094, 0], ["Si", "3a", 0.4155, 0.002, 0.1683], ["B", "3a", 0.0122, 0.8989, 0.979], ["O", "3a", 0.0524, 0.0011, 0.7851], ["O", "3a", 0.1348, 0.6068, 0.6611], ["O", "3a", 0.1532, 0.3465, 0.361], ["O", "3a", 0.3324, 0.1414, 0.3136], ["O", "3a", 0.5458, 0.3987, 0.6716]], "relaxed_in": "r²SCAN", "starting_structure": "a calculated one from the Materials Project"}, "values": {"electron_frohlich_coupling": null, "electron_polaron_binding_meV": null, "electron_polaron_mass_m_e": null, "hole_frohlich_coupling": null, "hole_polaron_binding_meV": null, "hole_polaron_mass_m_e": null, "mean_longitudinal_polar_phonon_meV": 64}, "ground_state": {"method": "r²SCAN", "program": "dft", "energy_above_hull_meV_per_atom": 0, "magnetic_order": "none"}, "notes_on_the_results": {"notes": ["ε∞ is 3.27 and ε₀ is 10.9, and 1/ε∞ − 1/ε₀, as a mean over directions, is 0.214. The longitudinal polar modes that screen most lie between 30 and 139 meV. One mean stands for them only roughly.", "Electrons, at a point near k = (0, 0, 0.3): the conductivity mass is 29, and α uses ⟨√m⟩² = 35. Summed over the polar modes, α is 19.59, and with a mean phonon of 65 meV the length √(ħ/2mω) is 1.3 Å. The polaron is bound by 2810 meV, and its mass is 100000. By direction and band, the masses run from about 18 to 56 or more, so one mass stands for them only roughly. The polaron's binding and mass are unsure, since so strongly coupled a carrier may well trap itself and hop, which a large polaron's model doesn't describe. None of these numbers for the electrons counts as a value, since in r²SCAN another valley at L, or a flat stretch of the band, lies within 0.05 eV of their edge, and the model leaves that out.", "Holes, at Γ: the conductivity mass is 1.9, and α uses ⟨√m⟩² = 5.4. Summed over the polar modes, α is 7.57, and with a mean phonon of 65 meV the length √(ħ/2mω) is 3.3 Å. The polaron is bound by 587 meV, and its mass is 1100. With the band's anisotropy, the coupling is taken to add to the polaron's mass as α = 14.10 would in a round band. By direction and band, the masses run from about 0.67 to 59 or more, so one mass stands for them only roughly. The polaron's binding and mass are unsure, since so strongly coupled a carrier may well trap itself and hop, which a large polaron's model doesn't describe. None of these numbers for the holes counts as a value, since in r²SCAN another valley at a point near k = (0.33, 0.33, 0.01), or a flat stretch of the band, lies within 0.05 eV of their edge, and the model leaves that out."]}, "run_times": {"this_property": ["r²SCAN DFPT Γ-point phonons, permittivity and Born charges with their ground state (24 atoms, 4×4×4 k-mesh, further k-points of its own for the field's response): 89 s on 16 vCPUs (Intel Xeon).", "r²SCAN single point with band energies, 4 runs (24 atoms, 4×4×4 k-mesh): from 15 s (bands at 36 k-points) to 29 s (bands at 133 k-points) on 16 vCPUs (Intel Xeon), summing to 87 s.", "r²SCAN single point with band energies, 2 runs (24 atoms, 4×4×4 k-mesh, bands at 7 k-points): 21 to 23 s each on 4 vCPUs (Intel Xeon).", "Together these used 50 vCPU-minutes."]}}